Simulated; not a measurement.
{"formula": "C2H6K3O8P", "space_group": "P-1", "property": "surface energy and band edges", "of": {"face": "(1 0 0)", "termination": "half a plane of O, with H at 0.17 Å beneath it as cut"}, "method": {"name": "r²SCAN+rVV10 on a slab, with HSE06 for the band edges that are marked so", "program": "dft", "known_error": "In our tests on ten faces, ionisation energies were on average 0.4 eV off in HSE06 and 0.8 in r²SCAN, and up to 1.1 and 1.7 too low (MgO), and seven faces' affinities 0.3 and 0.4 eV off on average, and up to 0.9 and 1.2; the surface energy is untested."}, "notes": ["The band edges are the crystal's own, and leave out the face's states in the gap.", "The cut leaves half of one plane on each side, and a face that ends in a whole plane can have very different values.", "The slab is bare and stoichiometric. A learned potential (PET-OMat) chose its cut and starting positions, from which r²SCAN+rVV10 relaxed it, with its middle held. A reconstruction may have been missed.", "The remaining notes are on the crystal's structure and ground state.", "The gap in r²SCAN+rVV10 is typically 20 to 30% too narrow, by our tests."], "caution": "Some of these results are doubtful; see the notes after them.", "values": {"surface_energy_J_per_m2": 0.4, "ionisation_energy_eV": 5.78, "electron_affinity_eV": 0.38, "ionisation_energy_hse06_eV": 6.6, "electron_affinity_hse06_eV": -0.06, "filled_surface_states_above_valence_top_eV": 0.36, "tensile_surface_stress_averaged_over_directions_N_per_m": 0.6, "outer_atoms_move_out_from_slab_middle_A": {"O": -0.91}}, "structure": {"cell": {"a": 7.179, "b": 7.369, "c": 9.238, "alpha": 86.38, "beta": 79.73, "gamma": 81.03}, "sites": [["K", "2i", 0.0545, 0.1338, 0.1643], ["K", "2i", 0.2937, 0.4645, 0.7727], ["K", "2i", 0.4179, 0.9995, 0.794], ["H", "2i", 0.0565, 0.8789, 0.4227], ["H", "2i", 0.1119, 0.6383, 0.4291], ["H", "2i", 0.227, 0.3333, 0.325], ["H", "2i", 0.3093, 0.3494, 0.0725], ["H", "2i", 0.3467, 0.2299, 0.4411], ["H", "2i", 0.4735, 0.7219, 0.9885], ["C", "2i", 0.1734, 0.7653, 0.3967], ["C", "2i", 0.3234, 0.7744, 0.4926], ["P", "2i", 0.1282, 0.6881, 0.1341], ["O", "2i", 0.0673, 0.1957, 0.8472], ["O", "2i", 0.1205, 0.4867, 0.1806], ["O", "2i", 0.2475, 0.7164, 0.983], ["O", "2i", 0.2519, 0.768, 0.2436], ["O", "2i", 0.2593, 0.7916, 0.6275], ["O", "2i", 0.2658, 0.2127, 0.3689], ["O", "2i", 0.3941, 0.2532, 0.0132], ["O", "2i", 0.4973, 0.7589, 0.4339]], "relaxed_in": "r²SCAN+rVV10", "starting_structure": "a measured one from the Crystallography Open Database", "slab": {"atoms": 120, "thickness_A": 21.0, "surface_cell": {"a": 7.37, "b": 9.24, "gamma": 86.4}}}, "ground_state": {"method": "r²SCAN+rVV10", "program": "dft", "energy_above_hull_meV_per_atom": 66, "magnetic_order": "none"}, "notes_on_the_results": {"notes": ["Relaxing forms new H–O bonds of 0.99 Å in place of severed ones.", "It moves H atoms by up to 2.4 Å, so the values are of a face that has rearranged, and may no longer end as it was cut.", "The cut breaks 14.7 K–O (2.68 to 3.09 Å) and 2.9 H–O (0.99 Å) bonds per nm², besides 2.9 K–O (3.42 Å) contacts and 2.9 H···O (1.76 Å) hydrogen bonds, for the two new faces together.", "Another cut of this face gives 0.31 J/m²."]}, "run_times": {"this_property": ["The learned potential PET-OMat, first guess at the structure, which DFT may not use (40 atoms): 16 s on 4 vCPUs (AMD EPYC).", "The learned potential PET-OMat, screening and relaxations of candidate slabs, 4 runs: from 4.3 min (at most 128 atoms, 1 face) to 33 min (at most 128 atoms, 12 faces) on 16 vCPUs (AMD EPYC), summing to 56 min.", "r²SCAN+rVV10 relaxation in a fixed cell, 12 runs (cell with vacuum): from 55 s (80 atoms, 6 k-points, 11 steps) to 2.8 min (200 atoms, 4 k-points, 11 steps) on 16 vCPUs, summing to 19 min.", "r²SCAN+rVV10 single point, 20 runs: from 9 s (40 atoms, 36 k-points) to 71 s (200 atoms, 6 k-points, cell with vacuum) on 16 vCPUs (AMD EPYC), summing to 11 min.", "r²SCAN+rVV10 single point with band energies, 8 runs: from 7 s (40 atoms, 12 k-points, bands at 1 k-point) to 3.0 min (200 atoms, 6 k-points, bands at 14 k-points, cell with vacuum) on 16 vCPUs (AMD EPYC), summing to 11 min.", "HSE06 single point with band energies (40 atoms, 12 k-points, bands at 1 k-point): 19 s on 16 vCPUs (AMD EPYC).", "HSE06 single point, 5 runs (4 k-points, cell with vacuum): from 63 s (80 atoms) to 3.3 min (120 atoms) on 16 vCPUs (AMD EPYC), summing to 7.8 min.", "Together these used 28 vCPU-hours.", "These runs were for 6 cuts of its faces together."]}}